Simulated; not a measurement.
{"formula": "MgV4O10·4H2O", "space_group": "P-1", "property": "surface energy and band edges", "of": {"face": "(1 0 0)", "termination": "O, with H at 0.87 Å beneath it as cut"}, "method": {"name": "r²SCAN+U (U = 1 eV on V) on a slab, with HSE06 for the band edges that are marked so", "program": "dft", "known_error": "Magnets with a gap are untested, and on ten faces of other crystals ionisation energies were on average 0.8 eV too low in r²SCAN and 0.4 eV off in HSE06, and up to 1.7 and 1.1 too low. No slab in those tests had a U."}, "notes": ["The slab was started in the crystal's magnetic order, and no other was tried at the face.", "The moments are sizes, for each element's outermost atoms, however deep those lie. Each is within a sphere whose radius is about 0.4 of its atom's shortest bond, so a change in that bond at the face changes the value by that alone.", "The cut isn't flat, but goes round some atoms.", "The cut breaks 3.9 V–O (1.93 Å) bonds per nm², besides 7.8 H···O (1.83 to 1.95 Å) hydrogen bonds, for the two new faces together.", "In the slab's middle, the orbitals that have a U started from the crystal's own filling. Near its faces they went on from a thinner slab's, which had started from that too. The free atoms were slightly shaken. The outer ions' other fillings weren't searched, and one may lie lower.", "The slab is bare and stoichiometric. A learned potential (PET-OMat) chose its cut and starting positions, from which r²SCAN+U relaxed it, with its middle held. A reconstruction may have been missed.", "The remaining notes are on the crystal's structure and ground state.", "r²SCAN+U can choose the wrong magnetic order, or give one to a crystal that really has none.", "A U can give moments to a compound with one d electron that really has none, as it does the metal SrVO₃, and VO₂, whose ions really pair."], "caution": "Some of these results are doubtful; see the notes after them.", "values": {"surface_energy_J_per_m2": 0.58, "ionisation_energy_eV": 6.62, "electron_affinity_eV": 4.84, "ionisation_energy_hse06_eV": 7.58, "electron_affinity_hse06_eV": 4.4, "gap_at_face_eV": 1.78, "tensile_surface_stress_averaged_over_directions_N_per_m": 0.3, "outer_atoms_move_out_from_slab_middle_A": {"O": -0.12}, "moment_within_spheres_of_topmost_atoms_μB": {"V": 0.02}, "their_moment_within_spheres_in_the_crystal_μB": {"V": 0.06}}, "structure": {"cell": {"a": 6.292, "b": 6.467, "c": 7.958, "alpha": 85.46, "beta": 67.28, "gamma": 78.93}, "sites": [["Mg", "1a", 0, 0, 0], ["V", "2i", 0.226, 0.3388, 0.3994], ["V", "2i", 0.2756, 0.8202, 0.5328], ["O", "2i", 0.1146, 0.6279, 0.51], ["O", "2i", 0.1415, 0.282, 0.9177], ["O", "2i", 0.1735, 0.8914, 0.7448], ["O", "2i", 0.2497, 0.0331, 0.3949], ["O", "2i", 0.2777, 0.8701, 0.0687], ["O", "2i", 0.3423, 0.3857, 0.1847], ["O", "2i", 0.4324, 0.2899, 0.5314], ["H", "2i", 0.1889, 0.3562, 0.9948], ["H", "2i", 0.2498, 0.2948, 0.7928], ["H", "2i", 0.3059, 0.9236, 0.1674], ["H", "2i", 0.415, 0.7735, -0.0062]], "relaxed_in": "r²SCAN+U (U = 1 eV on V)", "starting_structure": "a calculated one from the Materials Project", "slab": {"atoms": 81, "thickness_A": 17.1, "surface_cell": {"a": 6.47, "b": 7.96, "gamma": 85.5}}}, "ground_state": {"method": "r²SCAN+U", "program": "dft", "energy_above_hull_meV_per_atom": 0, "magnetic_order": "ferromagnetic", "kind_of_order_is_decided_in_this_method": false}, "notes_on_the_results": {"notes": ["Relaxing moves H atoms by up to 1.1 Å, so the values are of a face that has rearranged, and may no longer end as it was cut.", "In HSE06 the crystal and the slab may have their open shells in different states, so its band edges are less sure.", "The remaining notes are on the crystal's structure and ground state.", "The magnetic order is undecided, since the lowest states are too close to rank with confidence.", "The gap depends on the order: in r²SCAN+U and on the same k-points, another state, with opposed spins and no net moment, has a gap that is 0.21 eV wider."]}, "run_times": {"this_property": ["The learned potential PET-OMat, first guess at the structure, which DFT may not use (27 atoms): 12 s on 4 vCPUs (AMD EPYC).", "The learned potential PET-OMat, screening and relaxations of candidate slabs, 5 runs: from 2.4 min (at most 96 atoms, 1 face) to 9.6 min (at most 96 atoms, 12 faces) on 16 vCPUs, summing to 24 min.", "r²SCAN+U relaxation in a fixed cell, 9 runs (spin-polarised): from 30 s (27 atoms, 60 k-points, 7 steps) to 2.1 min (81 atoms, 9 k-points, cell with vacuum, 8 steps) on 16 vCPUs, summing to 12 min.", "r²SCAN+U single point, 17 runs (spin-polarised): from 10 s (27 atoms, 60 k-points) to 10 min (81 atoms, 16 k-points, cell with vacuum) on 16 vCPUs, summing to 36 min.", "r²SCAN+U single point (81 atoms, 81 k-points, spin-polarised, cell with vacuum): 13 min on 32 vCPUs (AMD EPYC).", "r²SCAN+U single point with band energies, 4 runs (spin-polarised): from 29 s (27 atoms, 36 k-points, bands at 1 k-point) to 1.9 min (81 atoms, 12 k-points, bands at 20 k-points, cell with vacuum) on 16 vCPUs, summing to 6.0 min.", "HSE06 single point with band energies (27 atoms, 36 k-points, bands at 3 k-points, spin-polarised): 57 s on 16 vCPUs (AMD EPYC).", "HSE06 single point, 3 runs (54 atoms, 4 k-points, spin-polarised, cell with vacuum): 23 to 38 min each on 16 vCPUs, summing to 91 min.", "Together these used 52 vCPU-hours.", "These runs were for 5 cuts of its faces together."]}}